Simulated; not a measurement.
{"formula": "Ca2Bi", "space_group": "P4/nmm", "property": "relaxed structure and formation energy", "method": {"name": "r²SCAN+rVV10", "program": "dft", "known_error": "On compounds with a large volume per atom in our tests, it missed measured formation enthalpies by 0.06 eV per atom and volumes by 1.7% on average. Its competing phases and elements may have used any of our builds. Put on one zero, their energies agreed within 0.13 meV per atom in nine of ten, but about one magnetic run in fifty ended in another state."}, "notes": ["A learned potential took the relaxation's first steps, and DFT finished it. No distortion of lower symmetry was looked for, except any that an order of spins or orbitals brings, so the crystal may be unstable against one.", "The values with spin–orbit coupling rest on a further run, with no atom moved and the spins started along c. All the others leave it out. In our tests on four compounds of Pb, formation energies lay 0.12 eV per atom below measured enthalpies on average without the coupling, and 0.03 below with it.", "The hull is built from a list of measured and predicted phases of these elements, in the same method. Most of those were relaxed by a learned potential and then loosely by DFT, which in a few left the potential's cell as it was.", "Without spin–orbit coupling, which lowers free atoms of Tl, Pb, Bi and Po, the cohesive energy is too high.", "The states at the Fermi level are averaged over about 0.1 eV.", "A label such as Ca1 counts that element's sites, in the structure's order.", "The formation energy is relative to fcc Ca and rhombohedral Bi."], "caution": "Some of these results are doubtful; see the notes after them.", "structure": {"origin_choice": 2, "cell": {"a": 4.751, "c": 8.591}, "sites": [["Ca", "2a", 0.75, 0.25, 0], ["Ca", "2c", 0.25, 0.25, 0.352], ["Bi", "2c", 0.25, 0.25, 0.7284]], "relaxed_in": "r²SCAN+rVV10", "before_relaxation": {"source": "a calculated one from the Alexandria database", "space_group": "P4/nmm", "origin_choice": 2, "cell": {"a": 4.813, "c": 8.671}, "sites": [["Ca", "2a", 0.75, 0.25, 0], ["Ca", "2c", 0.25, 0.25, 0.3521], ["Bi", "2c", 0.25, 0.25, 0.7295]]}}, "values": {"formation_energy_eV_per_atom": -0.882, "energy_above_hull_meV_per_atom": 56, "cohesive_energy_eV_per_atom": 3.21, "band_gap_eV": 0.0, "states_at_fermi_level_per_eV_per_atom": 0.11, "unenhanced_sommerfeld_coefficient_mJ_per_K2_per_mol_of_atoms": 0.27, "density_g_per_cm3": 4.95, "volume_Å3_per_atom": 32.32, "magnetic_order": "ferromagnetic", "kind_of_order_is_decided_in_this_method": false, "net_moment_μB_per_formula_unit": 0.99, "formation_energy_with_spin_orbit_eV_per_atom": -0.858, "band_gap_with_spin_orbit_eV": 0.0, "states_at_fermi_level_with_spin_orbit_per_eV_per_atom": 0.12, "dimensions_of_bonding": 3, "is_polar": false, "nearest_neighbours_Å": {"Ca–Bi": 3.23}, "neighbours": {"Ca1": "4 Bi at 3.33 Å and 8 Ca (4 at 3.36 and 4 at 3.85 Å)", "Ca2": "5 Bi (1 at 3.23 and 4 at 3.43 Å) and 4 Ca at 3.85 Å", "Bi": "9 Ca (1 at 3.23, 4 at 3.33 and 4 at 3.43 Å)"}, "lowest_mixture_of_other_formulas": [{"formula": "Ca5Bi3", "space_group": "Pnma", "share_of_atoms": 0.889, "formation_energy_eV_per_atom": -1.048, "structure_is_from": "the Materials Project"}, {"formula": "Ca", "share_of_atoms": 0.111}], "energy_above_that_mixture_meV_per_atom": 50}, "measured": ["Measured on Ca2Bi (I4/mmm): volume 30.71 Å³/atom (diffraction)."], "notes_on_the_results": {"notes": ["The crystal lies 56 meV per atom above another structure of this formula, one from the Materials Project in space group I4/mmm. That structure has a formation energy of −0.938 eV per atom and 32.6 Å³ per atom, and is listed with 6 atoms in its primitive cell. On its own mesh of k-points, that structure's gap is 0.2 eV in r²SCAN+rVV10 (a full calculation, which looks between those k-points, may find it up to 1 eV narrower, or closed). The Materials Project or the COD lists a sample in that space group.", "The magnetic order is undecided, since the lowest states are too close to rank with confidence. DFT often gives a metal weak moments that the real one lacks, so this one's may not be real.", "Its electrons could fill whole bands, but these overlap the next by at least 0.81 eV."]}, "run_times": {"relaxation_and_ground_state": ["The learned potential PET-MAD, first guess at the structure, which DFT may not use (6 atoms): 11 s on 4 vCPUs (AMD EPYC).", "r²SCAN+rVV10 single point, 6 runs (6 atoms): from 8 s (75 k-points, spin-polarised) to 22 s (486 k-points, spin-polarised) on 4 vCPUs (AMD EPYC), summing to 86 s.", "r²SCAN+rVV10 single point, 8 runs (spin-polarised): from 6 s (12 atoms, 128 k-points, light settings) to 14 s (12 atoms, 256 k-points) on 16 vCPUs (AMD EPYC), summing to 83 s.", "r²SCAN+rVV10 relaxation, 2 runs (spin-polarised): 8 s (6 atoms, 192 k-points, 5 steps) and 17 s (12 atoms, 256 k-points, 4 steps) on 16 vCPUs (AMD EPYC).", "r²SCAN+rVV10 single point with band energies, 2 runs (6 atoms, 512 k-points, spin-polarised): 9 s (bands at 12 k-points) and 21 s (bands at 121 k-points) on 16 vCPUs (AMD EPYC).", "r²SCAN+rVV10 single point with density of states (6 atoms, 108 k-points, 864-point k-mesh for the density of states, spin-polarised): 10 s on 16 vCPUs (AMD EPYC).", "r²SCAN+rVV10+SOC single point with density of states (6 atoms, 108 k-points, 864-point k-mesh for the density of states): 22 s on 16 vCPUs (AMD EPYC).", "Together these used 52 vCPU-minutes."]}}